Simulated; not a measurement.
{"formula": "CaNiIn2", "space_group": "Cmcm", "property": "orbital make-up of the electronic states", "method": {"name": "r²SCAN, with Löwdin's projections of the states", "program": "our DFT code", "known_error": "In our tests on 61 crystals, our DFT code and VASP agreed within 0.05 eV on a centre and 1 point on a share nine times in ten, but another choice of orbitals often changes a share by 10 to 60% of itself, and typically moves a centre by 0.1 eV, or by 0.3 for an early metal's d and 0.7 for a metal's p."}, "notes": ["Our DFT code projects the states on free atoms' orbitals, made orthogonal by Löwdin's method, and our own script averages over energy, so counts and shares are approximate.", "A shell's centre is the mean energy of the middle 80% of its filled states, over all its element's atoms, and its marks are the means around their 10% and 90% points. Its count includes its share of the bonds, so a formally empty shell has one too.", "Energies are from the Fermi level, and states are counted down to −12 eV, or −17 for In 5s and In 5p. A shell may have gaps between its marks, so its centre is a mean and needn't be a level. Weight in a distant band can pull a mark far out, and the centre too.", "Densities of states are of both spins, and are converged to about 5%, except beside narrow peaks and in dips. Those at the Fermi level are averaged over about 0.1 eV, so beside a steep edge they take in its tail.", "The rest of the states lies in shells that aren't named, such as most elements' outer s, or in no orbital, as between the atoms. Most metals' empty p shells aren't projected on, so their neighbours' counts and shares take in part of that weight.", "The empty d shell of Ca is projected on for the shares, and not for the counts.", "The d shell of Ca is wide enough to take in part of the neighbours' states, so its weight at the Fermi level can be too high.", "These states are calculated without spin–orbit coupling, which would split In 5p."], "values": {"filled_shells": {"Ni 3d": {"electrons_per_atom": 9.0, "centre_eV": -1.53, "lower_mark_eV": -2.4, "upper_mark_eV": -0.9}, "In 5s": {"electrons_per_atom": 1.3, "centre_eV": -5.72, "lower_mark_eV": -8.3, "upper_mark_eV": -1.9}, "In 5p": {"electrons_per_atom": 2.5, "centre_eV": -2.7, "lower_mark_eV": -6.4, "upper_mark_eV": -0.5}}, "states_at_the_fermi_level_per_eV_per_atom": 0.46, "mean_states_per_eV_per_atom_in_ranges_from_the_fermi_level": {"−1.5 to 0 eV": 1.07, "−0.3 to 0 eV": 0.47, "0 to 0.3 eV": 0.42, "0 to 1.5 eV": 0.34}, "shares_at_the_fermi_level_percent": {"In 5p": 45, "Ni 3d": 24, "Ca 3d": 17, "In 5s": 6, "the rest": 8}, "states_at_the_fermi_level_per_eV_per_atom_of_its_element": {"Ca 3d": 0.31, "Ni 3d": 0.45, "In 5s": 0.051, "In 5p": 0.41}}, "structure": {"cell": {"a": 4.314, "b": 10.464, "c": 7.551}, "sites": [["Ca", "4c", 0, 0.0599, 0.25], ["Ni", "4c", 0, 0.7816, 0.25], ["In", "8f", 0, 0.3484, 0.0529]], "relaxed_in": "r²SCAN", "starting_structure": "a calculated one from the Materials Project"}, "ground_state": {"method": "r²SCAN", "program": "our DFT code", "energy_above_hull_meV_per_atom": 2, "magnetic_order": "none"}, "notes_on_the_results": {"notes": ["Within 1.5 eV of the Fermi level the density of states, per eV and atom and averaged over about 0.1 eV, is highest (3.32) at the lower end of that range. Within 1.5 eV of the Fermi level it is lowest (0.25) at +1.05 eV."]}, "run_times": {"this_property": ["Our DFT code, r²SCAN single point with density of states, 2 runs (8 atoms, 405 k-points, 2,601-point k-mesh for the density of states): 18 to 20 s each on 16 vCPUs (AMD EPYC).", "Of these, the runs added for the analysis of the shells used 5.3 vCPU-minutes.", "Of these, the runs added for the analysis of the Fermi level used 4.8 vCPU-minutes."]}}